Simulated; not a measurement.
{"formula": "Pd2Ge", "space_group": "P-62m", "property": "relaxed structure and ground state", "method": {"name": "r²SCAN+D3", "program": "dft", "in_general": "The crystal is relaxed with density functional theory in a plane-wave PAW code, using r²SCAN+D3, with spin. That is r²SCAN, a meta-GGA functional, with the D3(BJ) correction for dispersion forces. DFT starts from a learned potential's guess (PET-MAD or PET-OMat) where that lies near the starting structure, and from the starting structure too where the guess goes far. A few collinear magnetic orders are tried wherever a moment survives, and the relaxation keeps the starting symmetry unless such an order lowers it. All this is at 0 K, for perfectly ordered crystals, without zero-point energy, spin–orbit coupling or a Hubbard U. D3 adds an attraction between pairs of atoms, whose strength goes by their elements and their numbers of neighbours. It is used with Becke–Johnson damping and without its three-body term. D4 has one, but its pair terms differ too, since they depend on charges and have other fitted numbers. In the binding between layers, chains or molecules, that difference outweighed the triples in about half of 38 crystals that we compared. For some elements the pairs' strength can change abruptly with the number of neighbours, which put steps of up to 75 meV per atom in the energies of their measured crystals as we scaled the cells. Such steps turned up with Cr, Mn, Fe, Co, Ni, Ge, Mo, Tc, Ru, Pd, In, Sn, W, Re, Tl and Pb, though seldom with some of them."}, "notes": ["The dispersion term of r²SCAN+D3 can change abruptly with an atom's number of neighbours. As we scaled measured crystals' cells, this put steps of up to 5 meV per atom in the energies of some with Ge, and of up to 2 meV per atom in the energies of some with Pd. We didn't check this crystal or its elements' references for such a step. One could make its cell and energy wrong."], "structure": {"cell": {"a": 6.646, "c": 3.478}, "sites": [["Pd", "3f", 0.3931, 0, 0], ["Pd", "3g", 0.7326, 0, 0.5], ["Ge", "1a", 0, 0, 0], ["Ge", "2d", "1/3", "2/3", 0.5]], "relaxed_in": "r²SCAN+D3", "starting_structure": "a calculated one from the Materials Project", "before_relaxation": {"space_group": "P-62m", "cell": {"a": 6.693, "c": 3.498}, "sites": [["Pd", "3f", 0.3936, 0, 0], ["Pd", "3g", 0.7334, 0, 0.5], ["Ge", "1a", 0, 0, 0], ["Ge", "2d", "1/3", "2/3", 0.5]]}}, "values": {"volume_Å3_per_atom": 14.78, "density_g_per_cm3": 10.69, "formation_energy_eV_per_atom": -0.543, "band_gap_eV": 0.0, "magnetic_order": "none"}, "notes_on_the_results": {"notes": ["Relaxed Pd₂Ge: space group P-62m, 9 atoms in the primitive cell, 14.78 Å³ per atom, 10.69 g/cm³", "Neighbours: Pd1 has 5 Ge (1 at 2.61 and 4 at 2.69 Å) and 6 Pd (2 at 2.85 and 4 at 2.89 Å). Pd2 has 4 Ge (2 at 2.46 and 2 at 2.49 Å) and 8 Pd (2 at 2.85, 4 at 2.89 and 2 at 3.08 Å). Ge1 has 9 Pd (6 at 2.49 and 3 at 2.61 Å) [tricapped trigonal prism]. Ge2 has 9 Pd (3 at 2.46 and 6 at 2.69 Å). The shortest Ge–Ge distance is 3.48 Å.", "Formation energy: −0.543 eV per atom, from fcc Pd (space group Fm-3m, ferromagnetic in r²SCAN+D3, unlike the real metal; the moments lower it by about 10 meV per atom) and Ge (space group Fd-3m).", "Magnetism: no moments. No lower state came from starting with parallel spins.", "Band gap (r²SCAN+D3): none, so it is a metal. Its electrons could fill whole bands, but these overlap the next by at least 1.98 eV. The density of states at the Fermi level, averaged over about 0.1 eV, is 0.21 per eV per atom."]}, "run_times": {"this_calculation": ["r²SCAN+D3 single point, 5 runs (9 atoms): from 11 s (112 k-points, spin-polarised) to 32 s (896 k-points) on 4 vCPUs (Intel Xeon), summing to 99 s.", "r²SCAN+D3 relaxation (9 atoms, 396 k-points, 6 steps): 32 s on 4 vCPUs (Intel Xeon).", "r²SCAN+D3 single point with band energies (9 atoms, 396 k-points, bands at 158 k-points): 27 s on 4 vCPUs (Intel Xeon).", "s-dftd3, D3 dispersion energies at several volumes (9 atoms): 1 s on 4 vCPUs (AMD EPYC).", "Together these used 11 vCPU-minutes."]}}